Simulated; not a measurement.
{"formula": "KGeAs", "space_group": "P6_3mc", "property": "Bader charges", "method": {"name": "r²SCAN+rVV10, with Bader's analysis of the density", "program": "our DFT code", "known_error": "In our tests on over 100 crystals, our DFT code's and VASP's mean charges of an element differed by 0.01 e in the median, and by about 0.3 e at most, in perchlorates, where our DFT code's match a calculation with all the electrons."}, "notes": ["A Bader charge is not an oxidation state: in a salt it's usually smaller, and in an alloy it also counts how the atoms share the space.", "Our own script averages the atoms' charges, and gives any maximum of the density on a bond between two like atoms of a non-metal or metalloid to those atoms."], "caution": "The crystal's structure or ground state is in some doubt; see the notes after the results.", "structure": {"cell": {"a": 3.873, "c": 12.36}, "sites": [["K", "2b", "1/3", "2/3", 0], ["Ge", "2a", 0, 0, 0.2078], ["As", "2b", "1/3", "2/3", 0.3046]], "relaxed_in": "r²SCAN+rVV10", "starting_structure": "a calculated one, made by putting other elements into a structure from the Materials Project or the Crystallography Open Database and relaxing it with the learned potential PET-OMat"}, "values": {"mean_charges_e": {"K": 0.74, "Ge": 0.03, "As": -0.77}, "mean_basin_volumes_Å3": {"K": 22.0, "Ge": 27.5, "As": 30.8}}, "ground_state": {"method": "r²SCAN+rVV10", "program": "our DFT code", "energy_above_hull_meV_per_atom": 25, "magnetic_order": "none"}, "notes_on_the_results": {"notes": ["The remaining notes are on the crystal's structure and ground state.", "At its size, the gap in r²SCAN+rVV10 is typically 20 to 40% too narrow, by our tests, and can be under half the real one."]}, "run_times": {"this_property": ["Our DFT code, r²SCAN+rVV10 single point with Bader charges (6 atoms, 300 k-points): 24 s on 4 vCPUs (Intel Xeon)."]}}